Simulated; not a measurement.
{"formula": "Zr2Ru5GaSi2", "space_group": "P4/mbm", "property": "optical response and colour of a metal", "method": {"name": "r²SCAN", "program": "dft", "known_error": "In our tests on 21 metals, its reflectance near 633 nm missed the measured one by 4 percentage points in the median, but by 19 to 28 in copper, TiN and AuAl₂, and in an earlier test by 38 in VN."}, "notes": ["The spectrum is that of independent particles, without local fields or spin–orbit coupling. The free electrons' damping isn't calculated, but taken as 0.1 eV. The transitions between bands are smeared by 0.1 eV, and their lifetimes, which would smooth peaks and dips, are left out.", "A reflectance is a flat surface's at normal incidence, and the colour is that of its mirror reflection in daylight. They and ε are means over polarisations. The film is free-standing and has that mean ε, and the sunlight is AM1.5G. The sphere is far smaller than the wavelength, and a value for a range is a mean over photon energy.", "The lowest plasmon is taken as the first energy at which ε₁ rises through zero with an ε₂ under 2, or under 5 if that zero is sharp. The strongest peak of energy loss can lie far higher. Over 8 eV ε₁ often grazes zero, so the plasmon can be many eV wide, and another zero could have counted. Its energy hasn't been tested against measurement."], "values": {"unscreened_plasma_energy_of_free_electrons_eV": 2.47, "least_unscreened_plasma_energy_over_polarisations_eV": 1.55, "polarisation_of_plasmon_and_onset": "along c", "lowest_plasmon_eV": 20.76, "interband_onset_eV": null, "reflectance_percent": {"450 nm": 51, "550 nm": 50, "633 nm": 52, "650 nm": 53}, "permittivity_at_633_nm": {"ε1": 12, "ε2": 24}, "interband_ε2": {"0.5 eV": 25, "0.75 eV": 10, "1 eV": 8.7, "1.25 eV": 16, "1.5 eV": 24, "2 eV": 23, "3 eV": 22, "5 eV": 11}, "colour_CIELAB": {"L*": 76, "a*": 2, "b*": 0, "C*": 2}, "sunlight_absorbed_by_an_opaque_piece_percent": 49, "daylight_through_a_10_nm_film_percent": 20, "width_of_hyperbolic_range_eV": 0.0, "absorption_of_a_small_sphere_in_water_um2_per_um3": {"400 to 700 nm": 9.0, "700 to 1350 nm": 2.7}, "mean_interband_ε2_from_800_to_2500_nm": 15}, "structure": {"cell": {"a": 9.694, "c": 3.19}, "sites": [["Zr", "4g", 0.1735, 0.6735, 0], ["Ru", "2c", 0, 0.5, 0.5], ["Ru", "8j", 0.0664, 0.2069, 0.5], ["Ga", "2a", 0, 0, 0], ["Si", "4g", 0.3721, 0.8721, 0]], "relaxed_in": "r²SCAN", "starting_structure": "a calculated one from the Alexandria database"}, "ground_state": {"method": "r²SCAN", "program": "dft", "energy_above_hull_meV_per_atom": 0, "magnetic_order": "none"}, "notes_on_the_results": {"notes": ["The free electrons' plasma energy is 2.47 eV (1.6 across c and 3.7 along c). The plasmon is given for light polarised along c, where the crystal conducts best. That polarisation's ε₁ first rises through zero at 0.82 eV, but with an ε₂ of 5.8 that is too damped to count as a plasmon. The lowest zero that is sharp, or has little loss, is the plasmon at 20.76 eV.", "Up to 8 eV, the mean ε₂ of the transitions between bands has a local peak of 26 at 1.7 eV. For light polarised along c, the ε₂ of the transitions between bands is already over 1 at 0.3 eV, the lowest energy that is looked at, so no onset is given. A clear window, in which it stays under 1 just above the plasmon, is looked for only where the plasmon lies under 5 eV.", "At 633 nm, depending on the polarisation, it reflects 54% across c and 48% along c, a contrast of 6 points.", "Between 0.5 and 5 eV, a small sphere of it in water absorbs with its most prominent peak at 0.79 eV, where its cross-section for each volume is 6.2 μm² per μm³ and ε is −3.2 + 6.3i for the polarisation that absorbs most. By 5 eV that cross-section has risen further, to 46. The sphere's plasmon needs ε₁ near −3.5 and a small ε₂.", "From 4.38 eV to 4.69 eV, ε₁ is negative for one polarisation and positive for another, and that is the widest of several such stretches. But to count as hyperbolic it has to be larger in size than ε₂ in both, and no such range is 0.05 eV wide. Within that stretch it comes nearest at 4.46 eV, where ε is −1.2 + 14i across c and 1.3 + 16i along c."]}, "run_times": {"this_property": ["r²SCAN single point with independent-particle optics (20 atoms, 224 k-points, 112-point k-mesh for the optics, 287 bands, k·p interpolation between the k-points): 8.9 min on 4 vCPUs (Intel Xeon)."]}}